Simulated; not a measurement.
{"material": "amorphous Al₀.₆Mg₀.₄O₁.₃ on 4H-SiC", "family": "amorphous insulators on GaN and silicon carbide", "design": {"channel": "4H-SiC", "host": "Al", "guest": "Mg", "share": 0.4, "nitrogen": 0}, "what": "one cell of amorphous Al₀.₆Mg₀.₄O₁.₃", "formula": "Al34Mg23O74", "method": "Quenched from the melt with the learned potential PET-MAD, which also gave the vibrations, and relaxed with its cell in r²SCAN (our DFT code). The gap with vibrations is from one snapshot, so its difference from the gap at rest is noisy. A gap is at Γ. It passes over one filled level for every 20 anions, and up to as many empty ones that are spread over fewer than ten atoms. The optical permittivity is from r²SCAN in VASP.", "check_against_measurements": {"summary": "Barriers for holes were compared with 18 photoemission values from three groups, mostly of simple oxides on GaN. A change of insulator within one group's values was 0.63 eV off, against 1.03 eV for predicting no change, but among the metal oxides alone it was hardly better than predicting no change. Barriers for electrons failed the same check (1.6 eV off, no better than no change), and oxynitrides, the interface's own dipole and the other properties are unchecked.", "properties": {"barrier for holes": {"bar": "missed, with an error in a change of 0.63 eV, where 0.5 was allowed and predicting no change gives 1.03", "least_change_taken_as_resolved": "0.65 eV"}}, "failed": {"barrier for electrons": "an error in a change of 1.63 eV, against a bar of 0.50 and 1.60 for predicting no change"}}, "known_limit": "Against 12 measured cases on GaN and SiC, ten of this method's conduction edges were within about 0.8 eV, as often high as low. MgO's was about 3 eV too low, and that of an oxide of Al and Ti 1.5 eV too high. So a change in the barrier for electrons between insulators was no better than predicting none.", "caveats": ["By our own rule, a cell is partly crystallised if its cations' strongest Bragg peak is over half a perfect crystal's. Glassy ones have 0.15 to 0.4 of it, and some lie between.", "The hybrid's gaps of these glasses can miss those of real films by about 2 eV either way. Silica's is 9.9 eV against a measured 8.9 (Afanas'ev and Stesmans, 2000), and MgO's barriers on GaN are 2.3 eV for holes and 0.1 for electrons, against a measured 1.2 and 2.8 (Supardan and colleagues, 2019)."], "quench_ps": 13.8, "partly_crystallised": false, "density_g_cm3": 2.78, "optical_permittivity_zz": 2.645, "gap_ev": {"r2scan": 3.975, "hse06": 5.029, "dielectric_dependent_pbe0": 7.022, "dielectric_dependent_pbe0_with_vibrations": 6.834}, "cations": {"Al": {"anions_around": 4.206, "median_bond_angstrom": 1.775}, "Mg": {"anions_around": 4.522, "median_bond_angstrom": 2.024}}, "largest_force_left_ev_angstrom": 0.042, "structure_from_learned_potential": {"lattice_angstrom": [[11.671, 0.0, 0.0], [0.0, 11.671, 0.0], [0.0, 0.0, 11.671]], "sites_fractional": [["O", 0.7376, 0.4533, 0.3679], ["O", 0.386, 0.6973, 0.6347], ["O", 0.0153, 0.3961, 0.9908], ["Al", 0.3622, 0.1382, 0.3773], ["Al", 0.6455, 0.8552, 0.8846], ["Mg", 0.6294, 0.7685, 0.6654], ["O", 0.9846, 0.9339, 0.054], ["O", 0.9022, 0.0005, 0.5272], ["Al", 0.007, 0.163, 0.7552], ["O", 0.6555, 0.0671, 0.5932], ["Al", 0.927, 0.159, 0.2432], ["Mg", 0.3779, 0.8483, 0.7568], ["O", 0.2996, 0.0021, 0.8106], ["Al", 0.2272, 0.7336, 0.6062], ["Mg", 0.0158, 0.8014, 0.9261], ["O", 0.9869, 0.5184, 0.3741], ["Mg", 0.952, 0.8323, 0.5684], ["Mg", 0.8515, 0.5466, 0.4712], ["O", 0.7813, 0.8683, 0.6535], ["Al", 0.5129, 0.2107, 0.934], ["Al", 0.5433, 0.6402, 0.3375], ["Al", 0.0128, 0.3694, 0.362], ["O", 0.4392, 0.5446, 0.7865], ["Mg", 0.1116, 0.1657, 0.4954], ["O", 0.3395, 0.1057, 0.2309], ["O", 0.9946, 0.6087, 0.0989], ["Al", 0.0503, 0.6119, 0.6944], ["O", 0.6112, 0.1446, 0.8379], ["O", 0.2381, 0.8787, 0.6497], ["O", 0.8645, 0.1014, 0.7459], ["O", 0.9542, 0.5198, 0.626], ["O", 0.7378, 0.4031, 0.1286], ["O", 0.2392, 0.5042, 0.9197], ["O", 0.0564, 0.0921, 0.8763], ["O", 0.7675, 0.966, 0.8781], ["Mg", 0.2958, 0.7333, 0.276], ["O", 0.3374, 0.737, 0.8765], ["Al", 0.7242, 0.2609, 0.0774], ["Mg", 0.0439, 0.692, 0.4118], ["Al", 0.9657, 0.9941, 0.3912], ["O", 0.8752, 0.7161, 0.4592], ["O", 0.0736, 0.7143, 0.5829], ["Al", 0.4602, 0.5445, 0.0989], ["Al", 0.8601, 0.9477, 0.7586], ["O", 0.0938, 0.3734, 0.2319], ["O", 0.9976, 0.6365, 0.8335], ["O", 0.7237, 0.9028, 0.4061], ["O", 0.7111, 0.1617, 0.3908], ["O", 0.6403, 0.8777, 0.0296], ["Al", 0.9564, 0.3713, 0.6094], ["O", 0.7647, 0.4956, 0.883], ["Mg", 0.1358, 0.9688, 0.7588], ["O", 0.5995, 0.9929, 0.2365], ["O", 0.1545, 0.7681, 0.02], ["Al", 0.4256, 0.7412, 0.4901], ["Mg", 0.5449, 0.0546, 0.7176], ["O", 0.6765, 0.719, 0.8232], ["O", 0.411, 0.4147, 0.6105], ["Mg", 0.207, 0.9157, 0.4268], ["O", 0.9713, 0.3086, 0.745], ["O", 0.8675, 0.7868, 0.2175], ["Al", 0.7569, 0.1248, 0.8556], ["O", 0.4743, 0.5829, 0.4636], ["O", 0.5618, 0.5342, 0.9791], ["Al", 0.3076, 0.3784, 0.9711], ["O", 0.4593, 0.7649, 0.3332], ["O", 0.3693, 0.2878, 0.356], ["O", 0.4863, 0.0739, 0.4306], ["Al", 0.7603, 0.3093, 0.4126], ["Al", 0.2759, 0.9902, 0.1656], ["O", 0.5397, 0.8277, 0.533], ["O", 0.221, 0.8894, 0.2548], ["Al", 0.4506, 0.3178, 0.7232], ["Mg", 0.6682, 0.4028, 0.6218], ["O", 0.8028, 0.2349, 0.9463], ["Mg", 0.3376, 0.2797, 0.1866], ["O", 0.8165, 0.3597, 0.5508], ["Mg", 0.8914, 0.3661, 0.887], ["Mg", 0.2924, 0.0836, 0.644], ["O", 0.2758, 0.759, 0.4583], ["Al", 0.3208, 0.0222, 0.9539], ["Al", 0.703, 0.502, 0.0196], ["Al", 0.7898, 0.7752, 0.3494], ["O", 0.87, 0.015, 0.2772], ["O", 0.3846, 0.4177, 0.0953], ["O", 0.5812, 0.2635, 0.0503], ["O", 0.3983, 0.3011, 0.871], ["Mg", 0.0764, 0.5509, 0.9629], ["O", 0.7787, 0.1587, 0.1691], ["O", 0.0418, 0.1174, 0.3515], ["O", 0.9919, 0.8791, 0.7669], ["Al", 0.0825, 0.3107, 0.0921], ["Al", 0.5895, 0.5232, 0.819], ["O", 0.2233, 0.282, 0.0501], ["Al", 0.7555, 0.9694, 0.5394], ["Mg", 0.8128, 0.9026, 0.0602], ["O", 0.7433, 0.6073, 0.1191], ["O", 0.2011, 0.0422, 0.0455], ["O", 0.5892, 0.3732, 0.7652], ["Mg", 0.0696, 0.5415, 0.2268], ["O", 0.8909, 0.2857, 0.3268], ["Mg", 0.079, 0.8058, 0.1722], ["O", 0.2027, 0.6119, 0.7105], ["O", 0.6892, 0.664, 0.3301], ["O", 0.4344, 0.1759, 0.6659], ["O", 0.5411, 0.8962, 0.7788], ["O", 0.0459, 0.8718, 0.4165], ["O", 0.1158, 0.1146, 0.6592], ["O", 0.8591, 0.7585, 0.9786], ["O", 0.6153, 0.5691, 0.6591], ["Al", 0.3052, 0.5995, 0.8226], ["Al", 0.7228, 0.0621, 0.2753], ["Al", 0.4609, 0.5585, 0.6307], ["O", 0.0521, 0.3217, 0.5022], ["Al", 0.7029, 0.5185, 0.2393], ["O", 0.4433, 0.0922, 0.9925], ["O", 0.6002, 0.3104, 0.4958], ["Mg", 0.5511, 0.9159, 0.3812], ["O", 0.3618, 0.9041, 0.0597], ["O", 0.0112, 0.1766, 0.1153], ["O", 0.3686, 0.6655, 0.1183], ["O", 0.2574, 0.0784, 0.4719], ["O", 0.139, 0.6789, 0.2745], ["Al", 0.0531, 0.0623, 0.0218], ["Al", 0.5933, 0.1582, 0.4904], ["O", 0.545, 0.5353, 0.2281], ["Mg", 0.8268, 0.6527, 0.8529], ["Al", 0.8692, 0.6834, 0.1079], ["Mg", 0.4542, 0.3909, 0.4507], ["Al", 0.3041, 0.7621, 0.0203], ["Mg", 0.5259, 0.9753, 0.0918]]}, "structure_after_r2scan": {"lattice_angstrom": [[11.723, 0.202, -0.013], [0.202, 11.555, -0.111], [-0.013, -0.111, 11.735]], "sites_fractional": [["O", 0.7375, 0.453, 0.3659], ["O", 0.3894, 0.7005, 0.6362], ["O", 0.0136, 0.3959, 0.9925], ["Al", 0.3608, 0.1383, 0.3785], ["Al", 0.6401, 0.8626, 0.8784], ["Mg", 0.6327, 0.7705, 0.6631], ["O", 0.969, 0.9436, 0.0364], ["O", 0.9029, 0.003, 0.5248], ["Al", 0.0015, 0.1627, 0.7511], ["O", 0.6561, 0.0734, 0.5909], ["Al", 0.927, 0.1537, 0.2403], ["Mg", 0.3753, 0.849, 0.7597], ["O", 0.2939, 0.0038, 0.8154], ["Al", 0.2297, 0.734, 0.6063], ["Mg", 0.0141, 0.8038, 0.9301], ["O", 0.9839, 0.5164, 0.3716], ["Mg", 0.9562, 0.8337, 0.5692], ["Mg", 0.8507, 0.5471, 0.4715], ["O", 0.7832, 0.8715, 0.65], ["Al", 0.5085, 0.2084, 0.9368], ["Al", 0.5486, 0.6399, 0.3399], ["Al", 0.012, 0.3654, 0.3604], ["O", 0.4404, 0.5454, 0.7897], ["Mg", 0.1095, 0.1614, 0.4937], ["O", 0.3348, 0.1005, 0.2337], ["O", 0.0059, 0.6148, 0.1019], ["Al", 0.0547, 0.6128, 0.6946], ["O", 0.605, 0.1421, 0.8373], ["O", 0.2372, 0.8806, 0.651], ["O", 0.8609, 0.1022, 0.7452], ["O", 0.9575, 0.523, 0.6261], ["O", 0.7364, 0.4017, 0.1249], ["O", 0.2392, 0.5062, 0.9213], ["O", 0.0561, 0.0992, 0.8728], ["O", 0.7634, 0.968, 0.8725], ["Mg", 0.2998, 0.7272, 0.2793], ["O", 0.3345, 0.7395, 0.879], ["Al", 0.7227, 0.2575, 0.0769], ["Mg", 0.044, 0.6856, 0.4139], ["Al", 0.9668, 0.9903, 0.39], ["O", 0.8758, 0.7162, 0.4666], ["O", 0.0783, 0.7118, 0.5825], ["Al", 0.4623, 0.5433, 0.0998], ["Al", 0.8594, 0.9473, 0.7572], ["O", 0.0957, 0.3666, 0.2333], ["O", 0.0001, 0.6358, 0.8339], ["O", 0.7262, 0.9054, 0.4057], ["O", 0.7128, 0.1626, 0.3876], ["O", 0.6347, 0.8876, 0.0223], ["Al", 0.9565, 0.3735, 0.6089], ["O", 0.7636, 0.4968, 0.882], ["Mg", 0.1341, 0.9691, 0.7601], ["O", 0.6019, 0.9912, 0.2365], ["O", 0.1538, 0.7743, 0.0248], ["Al", 0.4287, 0.743, 0.4922], ["Mg", 0.5423, 0.0565, 0.7104], ["O", 0.6839, 0.7281, 0.8186], ["O", 0.4108, 0.4176, 0.6119], ["Mg", 0.2068, 0.9142, 0.4248], ["O", 0.9658, 0.3101, 0.743], ["O", 0.8848, 0.7757, 0.232], ["Al", 0.7514, 0.1278, 0.8518], ["O", 0.4795, 0.5826, 0.464], ["O", 0.5638, 0.5343, 0.9802], ["Al", 0.3079, 0.3796, 0.9743], ["O", 0.4604, 0.7652, 0.3353], ["O", 0.3682, 0.2887, 0.3557], ["O", 0.4886, 0.0768, 0.4292], ["Al", 0.7624, 0.3093, 0.4106], ["Al", 0.2673, 0.9871, 0.1676], ["O", 0.5427, 0.8278, 0.5317], ["O", 0.2189, 0.883, 0.2543], ["Al", 0.45, 0.3189, 0.7238], ["Mg", 0.6689, 0.4016, 0.6215], ["O", 0.7988, 0.2356, 0.9443], ["Mg", 0.3381, 0.2772, 0.1867], ["O", 0.818, 0.3628, 0.5482], ["Mg", 0.8907, 0.3637, 0.8889], ["Mg", 0.2878, 0.0826, 0.6467], ["O", 0.2797, 0.7589, 0.4606], ["Al", 0.3132, 0.0267, 0.9582], ["Al", 0.7061, 0.5058, 0.0197], ["Al", 0.7946, 0.7734, 0.3537], ["O", 0.8724, 0.0113, 0.2767], ["O", 0.3864, 0.4174, 0.0972], ["O", 0.5801, 0.2532, 0.0542], ["O", 0.4005, 0.3058, 0.8719], ["Mg", 0.076, 0.5482, 0.9624], ["O", 0.779, 0.1531, 0.1662], ["O", 0.044, 0.1098, 0.3487], ["O", 0.9925, 0.8782, 0.7659], ["Al", 0.0827, 0.308, 0.0919], ["Al", 0.5897, 0.5167, 0.8208], ["O", 0.2247, 0.2835, 0.0496], ["Al", 0.7584, 0.973, 0.5383], ["Mg", 0.8046, 0.913, 0.0399], ["O", 0.7526, 0.6066, 0.1213], ["O", 0.1918, 0.0412, 0.0487], ["O", 0.5904, 0.3686, 0.7627], ["Mg", 0.0726, 0.5354, 0.2284], ["O", 0.892, 0.2827, 0.325], ["Mg", 0.0821, 0.7859, 0.1802], ["O", 0.2071, 0.6133, 0.7117], ["O", 0.693, 0.666, 0.3304], ["O", 0.426, 0.1767, 0.6679], ["O", 0.5362, 0.8992, 0.7729], ["O", 0.0487, 0.8668, 0.4184], ["O", 0.1106, 0.1122, 0.656], ["O", 0.8594, 0.7568, 0.9834], ["O", 0.615, 0.5675, 0.6647], ["Al", 0.3049, 0.6001, 0.8263], ["Al", 0.725, 0.0583, 0.2733], ["Al", 0.4626, 0.5598, 0.6349], ["O", 0.0512, 0.3206, 0.5004], ["Al", 0.7075, 0.5181, 0.2377], ["O", 0.4327, 0.0982, 0.9963], ["O", 0.5999, 0.3137, 0.4949], ["Mg", 0.5539, 0.915, 0.3804], ["O", 0.3592, 0.9067, 0.061], ["O", 0.0077, 0.1788, 0.1139], ["O", 0.3684, 0.6664, 0.1182], ["O", 0.2593, 0.077, 0.4723], ["O", 0.1483, 0.6656, 0.2835], ["Al", 0.046, 0.0648, 0.0155], ["Al", 0.5954, 0.1613, 0.4847], ["O", 0.5506, 0.5385, 0.2254], ["Mg", 0.8287, 0.6533, 0.8532], ["Al", 0.8744, 0.6853, 0.112], ["Mg", 0.4512, 0.3934, 0.4516], ["Al", 0.3026, 0.7654, 0.0228], ["Mg", 0.5197, 0.982, 0.096]]}, "run_times": ["r²SCAN and HSE06 on the channel's crystal in our DFT code (8 atoms): 8 s on 16 vCPUs (Intel Xeon).", "melt, quench and vibrations of the glass with PET-MAD, 6 runs (131 atoms): 1,795 to 3,274 s each on 4 vCPUs (AMD EPYC, Intel Xeon).", "r²SCAN relaxation of the glass in our DFT code, 6 runs (131 atoms): 74 to 202 s each on 16 vCPUs (AMD EPYC, Intel Xeon).", "levels of the glass in our DFT code, once with HSE06 and twice with dielectric-dependent PBE0, 6 runs (131 atoms): 227 to 406 s each on 16 vCPUs (AMD EPYC).", "melt and quench of the insulator on the channel with PET-MAD, 10 runs (295 atoms): 1,283 to 3,358 s each on 16 vCPUs (AMD EPYC).", "r²SCAN relaxation of the stack in our DFT code, 10 runs (391 atoms): 166 to 356 s each on 16 vCPUs (Intel Xeon)."]}